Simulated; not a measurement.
{"formula": "Ag2CdSiSe4", "space_group": "I-42m", "property": "point defect", "of": {"defect": "Ag vacancy"}, "method": {"name": "HSE06 supercell at one k-point, with the atoms held where r²SCAN+rVV10 left them after a search in PBEsol, and corrected for its size", "program": "VASP 6.6.1, with our DFT code for the band gap and the permittivities, and pydefect 0.10.1 for the correction", "known_error": "This sort of defect wasn't checked systematically, but donors' levels deeper than 0.1 eV were 0.3 eV from measured ones on average, and anion vacancies' 0.5 eV."}, "notes": ["Charges from +1 to −1 were calculated, in a supercell of 48 atoms whose images lie 11.0 Å apart. There, at one mean-value k-point, away from Γ, VASP relaxed six defect structures with PBEsol, and then, with r²SCAN+rVV10, the best at each charge that the defect held. A relaxation stops, often at its first step in the second functional, once it is predicted to gain under 4 meV more in the first or 8 meV in the second, and that gain is counted. One that runs out of steps may have up to 50 meV left. The size correction (after Kumagai and Oba) uses a static permittivity of 9.1 to 10.7 by axis.", "A shallow level's depth isn't the hybrid's own, since the model takes its mass and permittivity from the study in r²SCAN.", "The remaining notes are on the crystal's structure and ground state.", "Another structure of this formula, one from our own calculations in space group I-4, lies 12 meV per atom below the crystal.", "r²SCAN+rVV10 puts Cu's and Ag's filled d levels too high, so such a compound's gap is typically 0.6 to 1.1 eV too narrow, and can close."], "values": {"host_band_gap_eV": 1.4, "stable_charges": [0, -1], "transition_levels": [{"charges": "0/-1", "above_valence_band_eV": 0.1, "below_conduction_band_eV": 1.3, "kind": "shallow acceptor"}]}, "structure": {"cell": {"a": 5.805, "c": 12.01}, "sites": [["Ag", "4d", 0, 0.5, 0.25], ["Cd", "2a", 0, 0, 0], ["Si", "2b", 0, 0, 0.5], ["Se", "8i", 0.2217, 0.2217, 0.3846]], "relaxed_in": "r²SCAN+rVV10", "starting_structure": "a calculated one, made by putting other elements into a structure from the Materials Project or the Crystallography Open Database and relaxing it with the learned potential PET-OMat"}, "ground_state": {"method": "r²SCAN+rVV10", "program": "our DFT code", "energy_above_hull_meV_per_atom": 30, "magnetic_order": "none"}, "notes_on_the_results": {"notes": ["VASP then ran HSE06 on two of the defect's structures and on the perfect cell, with the atoms held. Those are the states that were stable in r²SCAN or might become so, and the hybrid hasn't tested any other charge. The valence-band top is the perfect cell's highest level, moved by r²SCAN's step from its k-point to the true top, and the gap of 1.4 eV is HSE06's by our DFT code.", "As the Fermi level rises through the gap, the defect's charge goes from 0 to −1. (0/−1) is shallow: no deeper state of its hole was found, and a hydrogen-like model with a calculated band mass of 0.77 free-electron masses binds it by roughly 0.1 eV. No positive state was found to be stable in the gap.", "Counting from the valence-band top, the study from r²SCAN+rVV10's energies, in the same gap, has (0/−1) shallow, about 0.1 eV from the valence-band top by a hydrogen-like model.", "At a charge of −1, its 4 nearest Se (at first 2.62 Å away) move about 0.25 Å inwards."]}, "run_times": {"this_property": ["Our DFT code, r²SCAN single point, 2 runs (8 atoms): 8 s (200 k-points) and 9 s (75 k-points) on 4 vCPUs.", "Our DFT code, r²SCAN single point with band energies, 3 runs (8 atoms): from 7 s (5×5×5 k-mesh, bands at 4 k-points) to 16 s (147 k-points, bands at 71 k-points) on 4 vCPUs, summing to 34 s.", "Our DFT code, HSE06 single point with band energies (8 atoms, 75 k-points, bands at 2 k-points): 79 s on 16 vCPUs (Intel Xeon).", "Our DFT code, r²SCAN DFPT Γ-point phonons, permittivity and Born charges with their ground state (8 atoms, 147 k-points, 8×8×8 k-mesh for the density and further k-points of its own for the field's response): 8.8 min on 4 vCPUs (Intel Xeon Platinum 8259CL).", "pydefect, finite-size charge corrections, 7 runs: 1 to 4 s each on 4 vCPUs, summing to 15 s.", "Its runs, timed or not, include those on the perfect crystal, and the semilocal search for the defect's structures."]}}